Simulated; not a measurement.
{"formula": "C14H10Br2Cu2N4", "space_group": "C2/c", "property": "point defect", "of": {"defect": "S on N's site", "site": ["N", "8f", 0.0735, 0.268, 0.0862]}, "method": {"name": "r²SCAN+rVV10 supercell at one k-point, searched from several starting structures in PBEsol, relaxed in VASP, given its energies by single points in our DFT code, corrected for its size, and set against HSE06's band edges", "program": "VASP 6.6.1 for the supercells' structures, with our DFT code for their energies, our DFT code for the band edges and the permittivity, and pydefect 0.10.1 for the correction", "known_error": "Twenty donors' levels were 0.15 eV from measured ones on average, but the seven deeper than 0.1 eV were 0.4 off and the worst 1.4; formation energies were 0.5 eV off for Schottky and Frenkel pairs, nearly all in halides, and a like calculation of neutral oxygen vacancies was 0.8 eV off. All those tests but the oxygen vacancies' had VASP's energies for the supercells, and not our DFT code's. The cells weren't relaxed again in our DFT code, which would usually change the energies only slightly."}, "notes": ["Charges from +1 to −1 were calculated, in a supercell of 128 atoms whose images lie 10.6 Å apart. There, at one mean-value k-point, away from Γ, VASP relaxed twelve defect structures with PBEsol, and then, with r²SCAN+rVV10, the best at each charge that the defect held. A relaxation stops, often at its first step in the second functional, once it is predicted to gain under 4 meV more in the first or 8 meV in the second, and that gain is counted. One that runs out of steps may have up to 50 meV left. The size correction (after Kumagai and Oba) uses a static permittivity of 3.6 to 6.6 by axis. Of two sites it is on the one that is lowest at a charge of +1, by 0.08 eV in PBEsol. Its other charges were started only there, and on another site its levels may differ.", "The remaining notes are on the crystal's structure and ground state.", "r²SCAN binds monovalent Cu in halides too weakly against divalent Cu and the metal, by 0.3 to 0.5 eV for each Cu atom in our tests against measurement. So it makes the real CuCl, CuBr and CuI unstable, and halides with less Cu too stable.", "r²SCAN+rVV10 puts Cu's and Ag's filled d levels too high, so such a compound's gap is typically 0.6 to 1.1 eV too narrow, and can close."], "caution": "Some of these results are doubtful; see the notes after them.", "structure": {"cell": {"a": 10.616, "b": 16.894, "c": 9.164, "beta": 112.8}, "sites": [["Cu", "8f", 0.02, 0.1578, 0.1233], ["C", "8f", 0.0017, 0.0735, 0.8263], ["C", "8f", 0.0206, 0.2098, 0.8331], ["C", "8f", 0.0727, 0.2777, 0.9394], ["C", "8f", 0.1266, 0.3252, 0.1937], ["C", "8f", 0.1272, 0.3452, 0.8986], ["C", "8f", 0.1727, 0.3963, 0.1576], ["C", "8f", 0.1733, 0.4062, 0.0072], ["N", "8f", 0.0194, 0.1408, 0.9076], ["N", "8f", 0.0735, 0.268, 0.0862], ["H", "8f", -0.0045, 0.0185, 0.884], ["H", "8f", 0.1308, 0.3131, 0.3117], ["H", "8f", 0.1349, 0.3496, 0.7846], ["H", "8f", 0.2095, 0.4423, 0.2465], ["H", "8f", 0.2132, 0.4601, 0.9774], ["Br", "8f", 0.1952, 0.1108, 0.3757]], "relaxed_in": "r²SCAN+rVV10", "starting_structure": "a measured one from the Crystallography Open Database"}, "values": {"host_band_gap_eV": 1.71, "stable_charges": [0, -1], "further_charges_may_be_stable": true, "transition_levels": [{"charges": "0/-1", "above_valence_band_eV": 1.58, "below_conduction_band_eV": 0.13}], "formation_energy_with_fermi_level_at_valence_band_top_eV": {"0": 1.93, "-1": 3.51}, "formation_energy_with_fermi_level_in_mid_gap_eV": 1.93, "growth_for_these_energies": {"chemical_potentials_from_elements_at_0_K_eV": {"S": -0.67, "N": -0.14}, "in_equilibrium_with": ["the phases into which the crystal would decompose, in its place", "elemental C", "elemental Cu", "solid C₃H₆N₆", "solid Cu₃S₂ (structure by analogy)", "solid NH₃ from the Materials Project"]}, "unpaired_electrons": {"0": 1, "-1": 0}}, "ground_state": {"method": "r²SCAN+rVV10", "program": "our DFT code", "energy_above_hull_meV_per_atom": 246, "magnetic_order": "none"}, "notes_on_the_results": {"notes": ["Aligned by the mean electrostatic potential, HSE06's valence-band top lies 0.71 eV below r²SCAN+rVV10's, and its conduction-band bottom 0.24 eV above r²SCAN+rVV10's, whose gap is 0.77 eV with the supercell's settings. Unless it is said below, a deep level stays put while those edges move, so its depth changes by that edge's shift.", "The formation energies and levels are from single points in our DFT code with r²SCAN+rVV10, at the same k-point, on the structures that VASP relaxed: the perfect cell's and the defect's at charges of +1, 0 and −1. The elements' energies are our DFT code's too, as the chemical potentials are. The structures, the spins, the orbitals that decide which states count and the relaxation that follows a capture are VASP's. So are r²SCAN's own gap and band edges above.", "It isn't clear whether one of its orbitals shifts with a band edge from r²SCAN to HSE06, which leaves its donor level (between 1.24 and 1.71 eV below the conduction-band bottom) unsettled.", "At a charge of +1, it has 2 C at 1.71 Å, where N had 2 C at 1.35 Å, and lies 0.5 Å off the site, and one H atom has moved 0.9 Å off its site. At a charge of 0, with one unpaired electron and 76% of the atoms' spin on five C, one S, one N and one Cu, it has 2 C at 1.73 Å, where N had 2 C at 1.35 Å, and lies 0.5 Å off the site, and 2 H atoms have moved 0.8 to 1.0 Å away from the defect's site. At a charge of −1, it has 2 C at 1.73 to 1.77 Å, where N had 2 C at 1.35 Å, and lies 0.5 Å off the site, and 2 H atoms have moved 0.7 to 0.9 Å away from the defect's site.", "By these energies the crystal can't form from Br₂, H₂ and N₂ at 1000 K and 1 bar (−1.08 eV for Br, −0.71 eV for H and −1.03 eV for N), so, of the growths that its competing phases allow, the one that needs the least of those gases is taken, whether or not it is the best. These energies put the crystal 246 meV per atom above its competing phases of other formulas, so it is taken as level with them, which narrows the chemical potentials' range or fixes them.", "At a charge of +1 the defect can capture an electron from the conduction-band bottom, which frees 1.24 eV. Its luminescence isn't settled, since its level (+1/0) turns on whether one of its orbitals moves with a band edge, which is in doubt, so these numbers are only for information. The atoms then move, by 3.1 amu^½ Å in mass-weighted distance, and give 0.13 eV to phonons, so the emission peaks at 1.11 eV. Of that relaxation, 0.05 eV is the correction for the cell's size, mostly for the ions' polarisation beyond it. The motion and its forces are only those within the cell. By the forces that set off that motion, the phonons' mean energy is 87 meV, and so the Huang–Rhys factor is 1.5. That makes the band 0.25 eV wide at half its height in the cold, and 0.26 eV at 300 K. The two states' parabolas cross 2.4 eV up, which is the classical barrier to capture without light. Any error in HSE06's gap passes into these energies.", "The energy at a charge of +1 turns on whether one of its orbitals shifts with a band edge from r²SCAN to HSE06, so neither that nor its levels are settled. Whether a charge more positive than 0 is stable isn't known, since that turns on an energy that this method can't give.", "These numbers aren't settled, and are only for information. With the Fermi level at the valence-band top, the formation energy came out at 1.47 eV at a charge of +1. Counted from the valence-band top, the runs put the level (+1/0) at 0.46 eV.", "No growth is in equilibrium with so unstable a crystal. Its own atoms' chemical potentials are on average 0.25 eV higher than those that are used, and one element's may be many times that, which would shift the formation energies, but not the levels. The supercell's shape and volume were held, and the strain around this S reaches its images, so the formation energies may be too high or too low.", "The level (0/−1) lies inside r²SCAN's own conduction band, and would leave the gap if it moved with that edge to HSE06's. Only the nearest neighbours are listed, so longer bonds may be left out."]}, "run_times": {"this_property": ["Our DFT code, r²SCAN single point, 2 runs (64 atoms): 14 s (18 k-points) and 19 s (60 k-points) on 16 vCPUs (AMD EPYC).", "Our DFT code, r²SCAN single point with band energies, 3 runs (64 atoms): from 16 s (36 k-points, bands at 6 k-points) to 35 s (36 k-points, bands at 72 k-points) on 16 vCPUs, summing to 73 s.", "Our DFT code, HSE06 single point with band energies (64 atoms, 18 k-points, bands at 1 k-point): 6.3 min on 32 vCPUs (Intel Xeon).", "Our DFT code, r²SCAN DFPT Γ-point phonons, permittivity and Born charges with their ground state (64 atoms, 60 k-points, further k-points of its own for the field's response): 34 min on 16 vCPUs (Intel Xeon).", "pydefect, finite-size charge corrections, 12 runs: 2 to 3 s each on 4 vCPUs (AMD EPYC), summing to 34 s.", "Our DFT code, r²SCAN+rVV10 single point, 4 runs (128 atoms, 1 k-point): from 43 s to 2.1 min (spin-polarised) on 4 vCPUs (Intel Xeon), summing to 4.6 min.", "Our DFT code, r²SCAN+rVV10 single point with band energies (64 atoms, 30 k-points, bands at 4 k-points): 62 s on 4 vCPUs (Intel Xeon).", "Its runs, timed or not, include those on the perfect crystal, and any on an element, but not those behind its hull of competing phases."]}}